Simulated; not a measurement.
{"formula": "Mg3Zr3N", "space_group": "Fd-3m", "property": "magnetic ground state among collinear orders", "method": {"name": "r²SCAN", "program": "dft", "known_error": "On metals with no moment on V to Ni or in an f shell in our tests, it told rightly whether a magnet has a net moment or is an antiferromagnet in 4 of 7, gave moments to 7 of 18 that have no magnetic order, and made weak magnets' moments several times too large. Its competing phases and elements may have used any of our builds. Put on one zero, their energies agreed within 0.13 meV per atom in nine of ten, but about one magnetic run in fifty ended in another state."}, "notes": ["The moments are spins alone, and a site's is that within a sphere whose radius is about 0.4 of its atom's shortest bond."], "caution": "Some of these results are doubtful; see the notes after them.", "structure": {"origin_choice": 2, "cell": {"a": 12.786}, "sites": [["Mg", "16c", 0, 0, 0], ["Mg", "32e", 0.2099, 0.2099, 0.2099], ["Zr", "48f", 0.4494, 0.125, 0.125], ["N", "16d", 0.5, 0.5, 0.5]], "relaxed_in": "r²SCAN", "starting_structure": "a calculated one from the Alexandria database"}, "values": {"magnetic_order": "ferromagnetic", "kind_of_order_is_decided_in_this_method": false, "net_moment_μB_per_formula_unit": 1.01, "magnetisation_T": 0.09, "site_moments_μB": {"Zr": 0.11}, "spin_polarisation_at_fermi_level_percent": -17, "list_of_orders": [{"order": "parallel spins", "energy_meV_per_magnetic_atom": 0}, {"order": "no moments", "energy_meV_per_magnetic_atom": 4.7}]}, "ground_state": {"method": "r²SCAN", "program": "dft", "energy_above_hull_meV_per_atom": 93}, "notes_on_the_results": {"notes": ["By their coarse meshes of k-points, the list's energies can be several meV off.", "The polarisation is averaged over about 0.1 eV, and is negative since it favours the minority spin.", "The magnetic order is undecided, since a rougher run with opposed spins, which are slight within the atomic spheres, ended near or below parallel spins and wasn't followed up. The values are for the lowest of the other states. The pairs that N bridges at over 140° are Zr–N–Zr at 4.70 Å (180°). DFT often gives a metal weak moments that the real one lacks, so this one's may not be real.", "No state is clearly lower than this one, of those found from eight collinear starts. The list's distances and energies, per Zr, are from rougher runs with fewer k-points, on the structure relaxed from parallel spins. With the two compared states relaxed and with the full k-points, the best other state lies 4.1 meV per Zr higher. One rougher run, whose opposed spins are slight within the atomic spheres, ended 3.0 meV per Zr above parallel spins, and isn't counted among the other states. So parallel spins may lead by less or not at all."]}}